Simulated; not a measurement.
{"formula": "C2H9Ag2N2S3Sb", "space_group": "Pc", "property": "band gap", "method": {"name": "HSE06, without phonons or spin–orbit coupling, but for the values that name the coupling", "program": "dft", "known_error": "In our tests on 80 compounds of Cu or Ag, HSE06 missed the measured gap by 0.35 eV on average, and was usually too narrow."}, "notes": ["HSE06's band edges were sought on its k-mesh, at points where the ground state's bands lie at or near their edges, and where its own levels pointed to a narrower gap. So a place that symmetry doesn't fix is usually taken from those bands, and is only rough.", "The change that spin–orbit coupling makes to the gap is from HSE06 made self-consistent with it.", "Coordinates of k are in the reciprocal axes of the conventional cell."], "values": {"band_gap_eV": 3.1, "gap_type": "indirect", "valence_top_at": "near k = (0.29, 0.5, 0.04)", "conduction_bottom_at": "near k = (0.52, 0, −0.19)", "least_direct_gap_eV": 3.19, "least_direct_gap_at": "near k = (0.55, 0.03, −0.36)", "band_gap_with_spin_orbit_eV": 3.07, "least_direct_gap_with_spin_orbit_eV": 3.13}, "structure": {"cell": {"a": 6.103, "b": 11.89, "c": 7.395, "beta": 119.11}, "sites": [["Ag", "2a", 0, 0.1046, 0], ["Ag", "2a", 0.4094, 0.115, 0.91], ["Sb", "2a", 0.5943, 0.1062, 0.4942], ["C", "2a", 0.1471, 0.4829, 0.7966], ["C", "2a", 0.9059, 0.4496, 0.1853], ["N", "2a", 0.1093, 0.3721, 0.7015], ["N", "2a", 0.9395, 0.339, 0.2863], ["H", "2a", 0.0692, 0.2913, 0.2686], ["H", "2a", 0.2054, 0.478, 0.9621], ["H", "2a", 0.275, 0.3296, 0.7595], ["H", "2a", 0.2967, 0.4729, 0.2844], ["H", "2a", 0.7518, 0.4935, 0.191], ["H", "2a", 0.7739, 0.2944, 0.2274], ["H", "2a", 0.8529, 0.4362, 0.023], ["H", "2a", 0.9948, 0.3248, 0.7364], ["H", "2a", 1.0049, 0.3509, 0.4496], ["S", "2a", 0.0155, 0.1004, 0.5368], ["S", "2a", 0.3906, 0.2323, 0.1961], ["S", "2a", 0.6533, 0.2365, 0.7694]], "relaxed_in": "r²SCAN+rVV10", "starting_structure": "a measured one from the Crystallography Open Database"}, "ground_state": {"method": "r²SCAN+rVV10", "program": "dft", "energy_above_hull_meV_per_atom": 50, "band_gap_eV": 2.46, "band_gap_with_spin_orbit_eV": 2.43, "magnetic_order": "none"}, "run_times": {"this_property": ["HSE06 single point with band energies, 2 runs (38 atoms): 55 s (10 k-points, bands at 4 k-points) and 2.4 min (24 k-points, bands at 11 k-points) on 16 vCPUs (AMD EPYC).", "HSE06+SOC single point with band energies (38 atoms, 10 k-points, bands at 4 k-points): 4.0 min on 32 vCPUs (AMD EPYC).", "Together these used 3.0 vCPU-hours."]}}